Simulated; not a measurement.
{"formula": "TlGdTe2", "space_group": "R-3m", "property": "dielectric response", "method": {"name": "r²SCAN+rVV10 finite displacements for the vibrations and the Born charges, by forces and Berry phases, and PBEsol perturbation theory for the electronic permittivity, at 0 K, in its magnetic order and averaged over that order's domains", "program": "our DFT code", "known_error": "In our tests on magnetic insulators, nearly all with a U, PBEsol's electronic permittivity on its own structures was typically 17% above the measured one (17 crystals, whose mean errors ran from 5 to 40%), and in CrN, where it stood in as it does here, both permittivities were about 35% above those of one measured film."}, "notes": ["The indices and the reflectance, at normal incidence, hold well below the gap and above the vibrations, and the polarisability is by Clausius and Mossotti's relation. A single permittivity is a mean over directions, and the single index and the reflectance follow from the mean electronic permittivity. The principal indices are listed lowest first, and the birefringence is their spread.", "Tensors have x along a and y in the plane of a and b, and a Born tensor is that of the atom at its site's listed position, with a row for each direction of the field.", "The listed frequencies are harmonic, at Γ and transverse, with each degenerate set given once. Stability away from Γ wasn't calculated.", "The values leave out spin–orbit coupling.", "The remaining notes are on the crystal's structure and ground state.", "Without spin–orbit coupling, a narrow gap in r²SCAN+rVV10 of a compound of Sb, Te, Hg or Tl can be too wide as well as too narrow.", "With spin–orbit coupling a gap in r²SCAN+rVV10 is usually too narrow, so it needn't be nearer the real one than the gap without.", "r²SCAN+rVV10 can choose the wrong magnetic order, or give one to a crystal that really has none."], "caution": "Some of these results are doubtful; see the notes after them.", "values": {"static_permittivity": 22.0, "electronic_permittivity": 11.2, "ionic_permittivity": 10.8, "refractive_index": 3.34, "principal_refractive_indices": [3.323, 3.351, 3.351], "birefringence": 0.028, "reflectance_below_the_gap": 0.291, "electronic_polarisability_Å3_per_formula_unit": 25.5, "static_permittivity_tensor": [[21.3, 0, 0], [0, 21.3, 0], [0, 0, 23.4]], "electronic_permittivity_tensor": [[11.2, 0, 0], [0, 11.2, 0], [0, 0, 11.0]], "born_charges_e": [{"site": "Tl", "mean": 2.25, "tensor": [[1.76, 0, 0], [0, 1.76, 0], [0, 0, 3.22]]}, {"site": "Gd", "mean": 3.7, "tensor": [[4.26, 0, 0], [0, 4.26, 0], [0, 0, 2.58]]}, {"site": "Te", "mean": -2.97, "tensor": [[-3.01, 0, 0], [0, -3.01, 0], [0, 0, -2.9]]}], "infrared_active_frequencies_cm-1": [44, 62, 107, 142], "permittivity_that_each_adds": [1.36, 3.48, 5.35, 0.65], "other_optical_frequencies_cm-1": [95, 117], "highest_polar_longitudinal_frequency_cm-1": 156}, "structure": {"cell": {"a": 4.447, "c": 24.242}, "sites": [["Tl", "3a", 0, 0, 0], ["Gd", "3b", 0, 0, 0.5], ["Te", "6c", 0, 0, 0.2392]], "relaxed_in": "r²SCAN+rVV10", "starting_structure": "a calculated one from the Materials Project"}, "ground_state": {"method": "r²SCAN+rVV10", "program": "our DFT code", "energy_above_hull_meV_per_atom": 0, "magnetic_order": "antiferromagnetic"}, "repeats": [{"of": "the dielectric response", "report": ["The electronic permittivity wasn't repeated. The repeat of the ions' part gave nothing. In r²SCAN+rVV10 the least direct gap is only 0.85 eV, and under 1 eV VASP's response needs more k-points than we give it time for.", "The Born charges weren't repeated either, so only the lowest and highest transverse frequencies count as repeated.", "VASP calculated the vibrations at Γ from displacements in r²SCAN+rVV10, for the crystal as our DFT code relaxed it, in its magnetic order and averaged over that order's domains.", "Optical vibrations at Γ in cm⁻¹, each with the element that has the largest share of its kinetic energy: 45 (×2, 66% Tl), 63 (65% Tl), 95 (×2, 100% Te), 108 (×2, 57% Gd), 117 (100% Te), 142 (70% Gd). In a polar crystal these are the transverse frequencies."], "run_times": {"this_calculation": ["Our DFT code, r²SCAN+rVV10 finite-difference Γ-point phonons with their ground state (8 atoms, 360 k-points, spin-polarised): 6.0 min on 16 vCPUs (AMD EPYC)."]}}], "notes_on_the_results": {"notes": ["Perturbation theory here doesn't take r²SCAN with spin, so the electronic permittivity is PBEsol's, on the same structure. HSE06 gave no electronic permittivity. The response to a field didn't converge with the k-points of our usual mesh, and no finer one was run. So PBEsol stood in for HSE06. In our tests PBEsol+U's value was 8 to 34% above HSE06's in seven magnets, and 81% in one with a narrow gap, so it doesn't compare well with another crystal's in HSE06.", "Of the 10.8 that the ions add to the mean permittivity, 5.35 comes from the vibration at 107 cm⁻¹ (kinetic energy 57% Gd and 43% Te), 3.48 from that at 62 cm⁻¹ (65% Tl and 31% Te) and 1.36 from that at 44 cm⁻¹ (66% Tl, 18% Gd and 16% Te). The polar vibrations' mean frequency, weighted by what each adds and taken over inverse squares, is 72 cm⁻¹.", "The lowest optical vibration's kinetic energy is 66% Tl, 18% Gd and 16% Te, and the highest one's 70% Gd and 28% Te.", "With so narrow a gap the electronic permittivity can be far off.", "The structure's symmetry forbids piezoelectricity.", "For comparison, the crystal was relaxed again and calculated wholly in PBEsol, without dispersion forces. Its volume there is 3.4% smaller. Its gap on the k-mesh is then 0.42 eV. That gives a mean electronic permittivity of 11.64 and a static one of 22.4, with the lowest vibration at 45 cm⁻¹. That relaxation, and any run in PBEsol with phonons or Berry phases, count in this record's times, but not in its values.", "A separate calculation in HSE06, on the structure that is given, and free to go on to a finer k-mesh, gave a mean electronic permittivity of 8.67."]}, "run_times": {"this_property": ["Our DFT code, r²SCAN+rVV10 finite-difference Γ-point phonons with their ground state (8 atoms, 80 k-points, spin-polarised): 2.1 min on 16 vCPUs (AMD EPYC).", "Our DFT code, r²SCAN+rVV10 single point with Berry-phase polarisation, 9 runs (8 atoms, 405 k-points, spin-polarised): 19 to 66 s each on 16 vCPUs, summing to 7.0 min.", "Our DFT code, HSE06 single point (8 atoms, 36 k-points, spin-polarised): 35 s on 16 vCPUs (Intel Xeon).", "Our DFT code, HSE06 DFPT permittivity and Born charges with their ground state (8 atoms, 36 k-points, 48-point k-mesh for the field's response in a reduced basis, 12-point k-mesh for the exact exchange in that response, spin-polarised): 82 min on 32 vCPUs (Intel Xeon).", "Our DFT code, PBEsol single point, 3 runs (8 atoms, spin-polarised): from 10 s (36 k-points) to 28 s (192 k-points) on 4 vCPUs (AMD EPYC), summing to 53 s.", "Our DFT code, PBEsol single point with band energies, 2 runs (8 atoms, 162 k-points, bands at 142 k-points, spin-polarised): 15 to 17 s each on 16 vCPUs (AMD EPYC).", "Our DFT code, PBEsol single point with band energies, 2 runs (8 atoms, 162 k-points, bands at 21 k-points, spin-polarised): 17 to 30 s each on 4 vCPUs (AMD EPYC).", "Our DFT code, PBEsol DFPT permittivity and Born charges with their ground state (8 atoms, 162 k-points, 576-point k-mesh for the field's response in a reduced basis, spin-polarised): 8.2 min on 16 vCPUs (Intel Xeon).", "Our DFT code, PBEsol relaxation, 2 runs (8 atoms, spin-polarised): 14 s (80 k-points, 6 steps) and 16 s (162 k-points, 4 steps) on 16 vCPUs (AMD EPYC).", "Our DFT code, PBEsol DFPT Γ-point phonons, permittivity and Born charges with their ground state (8 atoms, 162 k-points, 576-point k-mesh for the field's response in a reduced basis, spin-polarised): 14 min on 16 vCPUs (AMD EPYC).", "Together these used 53 vCPU-hours."]}}